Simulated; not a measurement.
{"formula": "InAlN2", "space_group": "Pmc2_1", "property": "Seebeck coefficient against doping and temperature", "of": {"carriers": "electrons"}, "method": {"name": "Boltzmann equation at a constant relaxation time, on HSE06's bands with spin–orbit coupling, as our own script fitted them to its levels and r²SCAN's", "program": "The DFT code and BoltzTraP2 26.3.1"}, "notes": ["BoltzTraP2 interpolated the bands from 204 k-points that symmetry leaves distinct, and misses further points near the edges by about 1 meV.", "Each mass is that of one parabolic band with as many electrons and the same conductivity or Seebeck coefficient.", "The values without an axis are for grains of all orientations side by side.", "While one sign of carrier conducts, the coefficient depends on how the relaxation time changes with energy, and not on its length. The second set of values has scattering in proportion to the density of states, which in doped crystals missed measurements by more, nearly always falling short, and sometimes had the wrong sign.", "The highest power factor is sought among the dopings of 10¹⁷ to 10²¹ per cm³ that give the coefficient the carriers' own sign, and leave the Fermi level within 0.5 eV of the gap.", "Doping only moves the Fermi level in the static crystal's bands, which is crude at 10²¹ per cm³. Phonon drag and polarons are left out, and whether the crystal can be so doped or so heated isn't calculated.", "The remaining notes are on the crystal's structure and ground state.", "The gap in r²SCAN is typically 20 to 30% too narrow, by our tests."], "caution": "Some of these results are doubtful; see the notes after them.", "values": {"net_doping_per_cm3": [1e+18, 1e+19, 1e+20, 1e+21], "seebeck_coefficient_microvolt_per_K": {"300 K": [-300, -126, -33, null], "600 K": [-390, -202, -65, null], "900 K": [-445, -252, -95, null]}, "seebeck_coefficient_with_scattering_by_density_of_states_microvolt_per_K": {"300 K": [-250, -89, -16, null], "600 K": [-338, -154, -33, null], "900 K": [-390, -200, -53, null]}, "seebeck_coefficient_by_axis_microvolt_per_K": {"a": {"300 K": [-299, -125, -33, null], "600 K": [-389, -201, -65, null], "900 K": [-444, -251, -94, null]}, "b": {"300 K": [-301, -126, -34, null], "600 K": [-392, -203, -66, null], "900 K": [-447, -254, -97, null]}, "c": {"300 K": [-300, -126, -33, null], "600 K": [-390, -201, -65, null], "900 K": [-445, -252, -94, null]}}, "conductivity_over_relaxation_time_1e18_per_ohm_m_s": {"300 K": [0.12, 1.2, 10, null], "600 K": [0.12, 1.2, 10, null], "900 K": [0.11, 1.1, 9.8, null]}, "conductivity_over_relaxation_time_by_axis_1e18_per_ohm_m_s": {"a": {"300 K": [0.13, 1.2, 10, null], "600 K": [0.12, 1.2, 10, null], "900 K": [0.11, 1.1, 9.7, null]}, "b": {"300 K": [0.12, 1.2, 10, null], "600 K": [0.11, 1.1, 10, null], "900 K": [0.11, 1.1, 9.7, null]}, "c": {"300 K": [0.13, 1.2, 10, null], "600 K": [0.12, 1.2, 10, null], "900 K": [0.11, 1.1, 10, null]}}, "fermi_level_above_the_conduction_band_bottom_eV": {"300 K": [-0.02, 0.07, 0.32, null], "600 K": [-0.1, 0.04, 0.31, null], "900 K": [-0.21, -0.01, 0.3, null]}, "conductivity_mass_in_electron_masses": {"300 K": [0.23, 0.23, 0.28, null], "600 K": [0.24, 0.24, 0.28, null], "900 K": [0.25, 0.25, 0.29, null]}, "seebeck_mass_in_electron_masses": {"300 K": [0.22, 0.22, 0.24, null], "600 K": [0.22, 0.23, 0.24, null], "900 K": [0.23, 0.23, 0.24, null]}, "highest_power_factor_over_relaxation_time_1e10_W_per_m_K2_s": {"300 K": 1.9, "600 K": 5.2, "900 K": 9.4}, "doping_at_that_power_factor_per_cm3": {"300 K": 9e+18, "600 K": 3e+19, "900 K": 5e+19}, "seebeck_coefficient_at_that_power_factor_microvolt_per_K": {"300 K": -131, "600 K": -136, "900 K": -134}, "gap_of_these_bands_eV": 2.51}, "structure": {"cell": {"a": 3.294, "b": 5.771, "c": 5.372}, "sites": [["In", "2a", 0, 0.176, 0], ["Al", "2b", 0.5, 0.3394, 0.4984], ["N", "2a", 0, 0.1893, 0.5937], ["N", "2b", 0.5, 0.3659, 0.1484]], "relaxed_in": "r²SCAN", "starting_structure": "an ordered model of a disordered alloy, made by putting other elements into a structure from the Materials Project or the Crystallography Open Database and relaxing it with the learned potential PET-OMat"}, "ground_state": {"method": "r²SCAN", "program": "dft", "energy_above_hull_meV_per_atom": 39, "magnetic_order": "none"}, "notes_on_the_results": {"notes": ["The bands are r²SCAN's, corrected by a fit to HSE06's own levels at 64 k-points. Near the edges the fit misses a point that is left out of it by about 1 meV, on average.", "The bands have a gap of 2.51 eV, against a gap of 1.78 eV in r²SCAN with spin–orbit coupling.", "Within 0.3 eV of their bottom, the conduction bands have minima at Γ (one valley).", "A null Seebeck coefficient at one doping is where the Fermi level would lie over 0.5 eV beyond the gap, which wasn't calculated.", "The remaining notes are on the crystal's structure and ground state.", "Another structure of this formula, one from the Materials Project in space group Pna2_1, lies 26 meV per atom below the crystal."], "on_the_method": {"known_error": "In our only tests with gaps over 1 eV in r²SCAN, on three oxides and TiCoSb, whose gaps reach 2.2 eV, it fell short of all 14 measured coefficients, typically by a third."}}, "run_times": {"this_property": ["r²SCAN+SOC single point with band energies, 3 runs (8 atoms, 90 k-points): from 8 s (bands at 81 k-points) to 11 s (bands at 59 k-points) on 16 vCPUs (AMD EPYC), summing to 29 s.", "r²SCAN+SOC single point with band energies (8 atoms, 90 k-points, bands at 16 k-points): 16 s on 4 vCPUs (AMD EPYC).", "Gaussian-process model of a hybrid's correction to the bands, 3 runs: 2 s each on 4 vCPUs (AMD EPYC), summing to 6 s.", "HSE06+SOC single point with band energies, 2 runs (8 atoms, 54 k-points, light settings): 52 s (bands at 20 k-points) and 80 s (bands at 28 k-points) on 16 vCPUs (AMD EPYC).", "BoltzTraP2, band interpolation and Boltzmann transport (8 atoms, 12 bands, 204 irreducible k-points): 7 s on 4 vCPUs (AMD EPYC).", "BoltzTraP2, band interpolation and search for valleys (8 atoms, 12 bands, 204 irreducible k-points): 5 s on 4 vCPUs (AMD EPYC).", "Together these used 45 vCPU-minutes."]}}